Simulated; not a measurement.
{"formula": "Ag2GeF6", "space_group": "P2_1/c", "property": "lattice thermal conductivity", "of": {"temperature_K": 300}, "method": {"name": "the phonons' Boltzmann equation with three-phonon, four-phonon and isotope scattering, and wave-like tunnelling between branches, on forces from r²SCAN", "program": "The DFT code, phono3py 4.13 and FourPhonon 1.3, with our own scripts for the force constants", "known_error": "In our tests near 300 K, some in PBEsol, crystals that were too anharmonic for this method or had imaginary modes came out at 0.3 to 4 times the measured value."}, "notes": ["The crystal is taken as perfectly ordered, and any mixing of its elements on one kind of site, as in a solid solution, would usually lower the conductivity, and greatly if their masses differ widely.", "Wavevectors q are in the reciprocal axes of the conventional cell.", "The remaining notes are on the crystal's structure and ground state.", "The crystal lies 6 meV per atom above another structure of this formula, one from Alexandria in space group P2_1/c too but with its atoms arranged differently.", "r²SCAN puts Cu's and Ag's filled d levels too high, so such a compound's gap is typically 1 to 2 eV too narrow, and can close."], "caution": "Some of these results are doubtful; see the notes after them.", "values": {"conductivity_W_per_m_K": null}, "structure": {"cell": {"a": 5.76, "b": 5.705, "c": 9.539, "beta": 125.2}, "sites": [["Ag", "4e", 0.2754, 0.0441, 0.761], ["Ge", "2a", 0, 0, 0], ["F", "4e", 0.1223, 0.0342, 0.2206], ["F", "4e", 0.2257, 0.7463, 0.0575], ["F", "4e", 0.2872, 0.1852, 0.0399]], "relaxed_in": "r²SCAN", "starting_structure": "a calculated one from the Alexandria database"}, "ground_state": {"method": "r²SCAN", "program": "dft", "energy_above_hull_meV_per_atom": 6, "magnetic_order": "none"}, "notes_on_the_results": {"notes": ["The conductivity isn't settled, since at 300 K the calculated widths of its phonons are on average 30.7% of their frequencies, counting none as over 100%, and we trust this perturbation theory only up to 8%. Without four-phonon scattering, whose calculated rates are unsure once they are so high, the mean width would be 12.6%. The fitted force constants give no imaginary phonon.", "The solution itself came to 0.54 W/(m K), as a mean over directions. That and the figures below may be far off, and count as no values. In our tests, crystals that were too anharmonic mostly came out at 0.4 to 0.9 times their measured conductivities, but CuI at 4 times. The force constants were fitted to the forces in 78 randomly displaced supercells, with Born charges found by perturbation theory with r²SCAN.", "By direction, the solution came to 0.57 W/(m K) along a, 0.52 along b and 0.54 along c.", "The heat capacity is 2.46 MJ/(m³ K). In displacements as large as classical thermal motion's, the cubic forces are 20% of the harmonic ones. The strongest bonds set that figure, which says little of a loosely held atom. Over all the modes, most of which carry little heat, the phonons' widths are on average 30.7% of their frequencies, and would be 12.6% without four-phonon scattering. Four-phonon collisions make 53% of the scattering of those that carry the heat.", "Half of the heat is carried by phonons below 26 cm⁻¹, and nine tenths below 359, in a spectrum that reaches 625 and whose widest gap runs from 486 to 573. Half is carried by free paths of over 0.44 nm, in modes that hold 2.6% of the heat capacity. Half is carried by phonons that are faster than 0.90 km/s, and half by those that live longer than 0.50 ps. These medians follow whichever modes still carry the heat, so more scattering can raise them.", "By frequency, in steps of 50 cm⁻¹ from zero, the shares of the heat are 63, 10, 7, 1, 2, 0, 5, 7, 0 and 1%, with 4% above 500. By branch, counted from the lowest at each wavevector, the first 6 carry 22, 23, 10, 4, 2 and 2%, and the other 48 together 37%.", "These are the 8 modes with the largest shares of the heat on this mesh of 405 wavevectors, each with its number of equivalent wavevectors, its frequency, speed and lifetime, and their joint share: branch 2 at q = (0, 0, 1/5), ×2, 10 cm⁻¹, 1.2 km/s, 6.5 ps, 2.0%; branch 2 at q = (0, 1/9, 0), ×2, 8 cm⁻¹, 1.2 km/s, 7.1 ps, 1.8%; branch 2 at q = (1/9, 0, −1/5), ×2, 8 cm⁻¹, 1.1 km/s, 6.5 ps, 1.7%; branch 2 at q = (1/9, 1/9, 0), ×4, 11 cm⁻¹, 1.1 km/s, 3.8 ps, 1.6%; branch 1 at q = (1/9, 0, 0), ×2, 7 cm⁻¹, 0.85 km/s, 9.5 ps, 1.5%; branch 2 at q = (0, 1/9, 1/5), ×4, 10 cm⁻¹, 0.93 km/s, 4.8 ps, 1.5%; branch 1 at q = (1/9, 1/9, −1/5), ×4, 6 cm⁻¹, 1.1 km/s, 3.3 ps, 1.4%; branch 2 at q = (1/9, 0, 0), ×2, 8 cm⁻¹, 1.0 km/s, 6.0 ps, 1.4%. The modes nearest Γ also stand for the longer waves that the mesh misses, so their shares, and those of the lowest frequencies, depend on the mesh. The four-phonon rates are sampled at random, so the lifetime and share of a mode that is scattered mostly that way can be far off.", "It would be 23% higher without four-phonon scattering, the same with one isotope of each element, and the same by relaxation times. Tunnelling between modes gives 87% of it, or 0.47 W/(m K), which is left out of the shares of the heat above. In grains of 100 nm, whose walls scatter every phonon, it is 0.54 W/(m K), or 100% as much. That includes 0.47 W/(m K) of tunnelling, which was calculated again with the walls' scattering added to the modes' widths. Of the heat in those grains, tunnelling aside, half is carried below 26 cm⁻¹ and nine tenths below 360, and the lowest three branches carry 54%. With tunnelling, the conductivity within such a grain is 0.57 W/(m K) along a, 0.52 along b and 0.54 along c. Tunnelling isn't calculated again for the mean values without four-phonon scattering and with one isotope of each element, but is held at 0.47 W/(m K).", "By the fitted force constants, the lowest optical mode at Γ is 29 cm⁻¹, with 58% of its kinetic energy on Ag, 24% on F and 18% on Ge; and the lowest mode of the waves that double the cell, at q = (1/2, 0, 0), is 18 cm⁻¹, moving the atoms mostly along c, with 55% of its kinetic energy on Ag, 26% on F and 18% on Ge. Under 40 cm⁻¹ the fit can be off by tens of cm⁻¹, and can hide a weak instability. A mode can be low because its atoms are heavy, so these shares needn't show which atom is held most loosely.", "At 300 K its phonons are strongly damped. Heat then also shifts their frequencies, which is left out, and can change the value by a third or more.", "A separate calculation of its harmonic spectrum, by frozen waves, found no imaginary mode at its own wavevectors."]}, "run_times": {"this_property": ["Drawing of randomly displaced supercells: 2 s on 4 vCPUs (AMD EPYC).", "r²SCAN single point, 72 runs: from 7 s (72 atoms, 6 k-points) to 23 s (90 atoms, 9 k-points) on 16 vCPUs, summing to 16 min.", "r²SCAN single point, 10 runs (54 atoms, 6 k-points): 21 to 27 s each on 4 vCPUs (AMD EPYC), summing to 3.9 min.", "r²SCAN DFPT permittivity and Born charges with their ground state (18 atoms, 60 k-points, further k-points of its own for the field's response): 47 s on 16 vCPUs (AMD EPYC).", "phono3py and FourPhonon, phonon Boltzmann transport with three-phonon scattering and randomly sampled four-phonon processes, after a fit of force constants to given forces (18 atoms, 405 three-phonon q-points): 4.1 min on 16 vCPUs (Intel Xeon).", "Together these used 5.8 vCPU-hours."]}}